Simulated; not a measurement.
{"formula": "Na2CdGe2Se6", "space_group": "Cc", "property": "relaxed structure and ground state", "method": {"name": "r²SCAN+D3", "program": "dft", "in_general": "The crystal is relaxed with density functional theory in a plane-wave PAW code, using r²SCAN+D3, with spin. That is r²SCAN, a meta-GGA functional, with the D3(BJ) correction for dispersion forces. DFT starts from a learned potential's guess (PET-MAD or PET-OMat) where that lies near the starting structure, and from the starting structure too where the guess goes far. A few collinear magnetic orders are tried wherever a moment survives, and the relaxation keeps the starting symmetry unless such an order lowers it. All this is at 0 K, for perfectly ordered crystals, without zero-point energy, spin–orbit coupling or a Hubbard U. D3 adds an attraction between pairs of atoms, whose strength goes by their elements and their numbers of neighbours. It is used with Becke–Johnson damping and without its three-body term. D4 has one, but its pair terms differ too, since they depend on charges and have other fitted numbers. In the binding between layers, chains or molecules, that difference outweighed the triples in about half of 38 crystals that we compared. For some elements the pairs' strength can change abruptly with the number of neighbours, which put steps of up to 75 meV per atom in the energies of their measured crystals as we scaled the cells. Such steps turned up with Cr, Mn, Fe, Co, Ni, Ge, Mo, Tc, Ru, Pd, In, Sn, W, Re, Tl and Pb, though seldom with some of them."}, "notes": ["The dispersion term of r²SCAN+D3 can change abruptly with an atom's number of neighbours. As we scaled measured crystals' cells, this put steps of up to 5 meV per atom in the energies of some with Ge. We didn't check this crystal or its elements' references for such a step. One could make its cell and energy wrong."], "values": {"volume_Å3_per_atom": 27.05, "density_g_per_cm3": 4.34, "formation_energy_eV_per_atom": -0.719, "band_gap_eV": 1.95, "least_direct_gap_eV": 1.95, "magnetic_order": "none"}, "structure": {"cell": {"a": 7.529, "b": 13.206, "c": 12.102, "beta": 98.44}, "sites": [["Na", "4a", 0, 0.0042, 0], ["Na", "4a", 0.1098, 0.301, 0.6335], ["Cd", "4a", 0.1691, 0.2517, 0.2908], ["Ge", "4a", 0.0482, 0.3597, 0.0106], ["Ge", "4a", 0.3582, 0.0227, 0.7623], ["Se", "4a", 0.0884, 0.0583, 0.2734], ["Se", "4a", 0.1275, 0.4332, 0.8438], ["Se", "4a", 0.3161, 0.3445, 0.1319], ["Se", "4a", 0.3427, 0.1882, 0.8183], ["Se", "4a", 0.3751, 0.2867, 0.4837], ["Se", "4a", 0.3899, 0.0034, 0.0698]], "relaxed_in": "r²SCAN+D3", "starting_structure": "a measured one from the Crystallography Open Database", "before_relaxation": {"space_group": "Cc", "cell": {"a": 7.589, "b": 13.182, "c": 12.069, "beta": 98.83}, "sites": [["Na", "4a", 0, 0.0066, 0], ["Na", "4a", 0.1046, 0.2986, 0.6273], ["Cd", "4a", 0.1699, 0.2499, 0.2908], ["Ge", "4a", 0.0473, 0.3611, 0.0121], ["Ge", "4a", 0.3636, 0.0231, 0.764], ["Se", "4a", 0.0953, 0.0565, 0.2735], ["Se", "4a", 0.1267, 0.4323, 0.845], ["Se", "4a", 0.3107, 0.345, 0.1345], ["Se", "4a", 0.35, 0.1882, 0.82], ["Se", "4a", 0.3757, 0.2842, 0.4832], ["Se", "4a", 0.3901, 0.0022, 0.0713]]}}, "measured": ["Measured at an unlisted temperature: a = 7.589 Å, b = 13.182 Å, c = 12.069 Å and β = 98.83° (Li et al., Dalton Transactions, 2017; COD 7041836). The relaxed volume is 0.2% smaller. In the measured cell, the relaxed fractional coordinates put every atom within 0.09 Å of its measured place."], "notes_on_the_results": {"notes": ["Relaxed Na₂CdGe₂Se₆: space group Cc, 22 atoms in the primitive cell, 27.05 Å³ per atom, 4.34 g/cm³", "Neighbours: Na1 has 6 Se at 2.92 to 3.35 Å. Na2 has 5 Se at 2.89 to 3.10 Å. Cd has 4 Se (1 at 2.63 and 3 at 2.65 Å) [CdSe₄ tetrahedron, angles 95 to 120°]. Ge1 and Ge2 have 4 Se at 2.30 to 2.43 Å [GeSe₄ tetrahedron, angles 97 to 116°]. Se1 and Se3 have 1 Ge at 2.32 Å, 1 Cd at 2.63 to 2.65 Å and 2 Na at 2.93 to 3.35 Å. Se2 and Se6 have 2 Ge at 2.39 to 2.43 Å (104 to 107° apart) and 2 Na at 2.93 to 3.28 Å. Se4 has 1 Ge at 2.30 Å, 1 Cd at 2.65 Å (Ge–Se–Cd 99°) and 1 Na at 3.02 Å. Se5 has 1 Ge at 2.33 Å, 1 Cd at 2.65 Å and 2 Na at 2.89 and 2.92 Å. The shortest Cd–Ge distance is 3.67 Å, Ge–Ge 3.80 Å and Na–Ge 3.87 Å.", "Formation energy: −0.719 eV per atom, from bcc Na (space group Im-3m), hcp Cd (space group P6_3/mmc), Ge (space group Fd-3m) and trigonal Se (space group P3_121).", "Magnetism: no moments survive from a start with parallel spins.", "Band gap (r²SCAN+D3): 1.95 eV, direct, at Γ."]}, "run_times": {"this_calculation": ["The learned potential PET-MAD, first guess at the structure, which DFT may not use (22 atoms): 14 s on 4 vCPUs (AMD EPYC).", "r²SCAN+D3 single point, 2 runs (22 atoms): 27 s (75 k-points) and 63 s (18 k-points, spin-polarised) on 16 vCPUs.", "r²SCAN+D3 relaxation (22 atoms, 18 k-points, 7 steps): 30 s on 16 vCPUs (AMD EPYC).", "r²SCAN+D3 single point with band energies (22 atoms, 18 k-points, bands at 45 k-points): 23 s on 16 vCPUs (AMD EPYC).", "r²SCAN+D3 single point with band energies (22 atoms, 18 k-points, bands at 5 k-points): 31 s on 4 vCPUs (AMD EPYC).", "s-dftd3, D3 dispersion energies at several volumes (22 atoms): 1 s on 4 vCPUs (AMD EPYC).", "Together these used 41 vCPU-minutes."]}}